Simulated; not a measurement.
{"series": "Layers of (CH3)3CN*, on the faces of conductors", "what_changes": "the face", "about": "These values are gathered from the members' own records, and the series may have further members that aren't given here. A pair of members is compared in the methods that have both. The methods disagree on it if two put it in opposite orders, each by more than any stated margin, and it's otherwise too close to tell if one is within that margin. Signs are counted likewise. A percentage is null where the mean size is within the margin. Agreement between methods doesn't show that they're right.", "quantities": [{"quantity": "the rise in the mean energy of a copy from a lone one to 1.5 a nm², with the layer's energy taken as linear between the calculated counts, in eV", "methods_and_checks": ["Plane-wave PAW DFT. rev-vdW-DF2 made the structures and vibrations, from starts that learned potentials proposed, and r²SCAN+rVV10, optB88-vdW and RPBE are single points on those structures. optB88-vdW is close kin to rev-vdW-DF2, so their agreement shows little. RPBE has no dispersion, so it binds large fragments too weakly, to the slab and to each other. A star marks what is adsorbed. Energies are electronic, with no zero-point energy unless they say so. PET-MAD ran with D3 dispersion. Each layer is the lowest that was found with every copy whole and touching the slab, and with no atom of the slab over about 1.8 Å from its site. It has to repeat with the cell, so an order that doesn't fit is missed. Copies may not come within bonding distance, of about 1.25 single bonds, except by metal, Si or B atoms, or as bare P. Nothing here tests a layer against breaking up, or against a compound of the film. Against the 7 densest layers seen in vacuum on Ru and Rh, the mean absolute error was 0.10 of a layer (17% of the mean size) in rev-vdW-DF2, 0.14 (23%) in r²SCAN+rVV10, 0.10 (17%) in optB88-vdW and 0.08 (14%) in RPBE. Ours end where one more molecule binds by under 30 kT, partly at assumed temperatures, and Cl's and Br's were 56% and 31% too dense in rev-vdW-DF2, though slow sticking may limit the measured ones. Against 2 measured falls of binding with coverage on Ru, the mean absolute error was 0.18 eV (41% of the mean size) in rev-vdW-DF2, 0.15 (34%) in r²SCAN+rVV10, 0.18 (40%) in optB88-vdW and 0.07 (16%) in RPBE. So rev-vdW-DF2 met our pass mark (20% in the layers, and 0.2 eV and 50% in the falls). No measured case was of a large ligand, or on Mo or a compound."], "members": [{"member": "Al₃Ta(110)", "note": "Its own record lists doubts.", "rev-vdW-DF2": 0.04, "r²SCAN+rVV10": 0.04, "optB88-vdW": 0.03, "RPBE": 0.09}, {"member": "Mo(110)", "note": "Its own record lists doubts.", "rev-vdW-DF2": -0.04, "r²SCAN+rVV10": -0.05, "optB88-vdW": -0.05, "RPBE": 0.01}, {"member": "Mo(111)", "note": "Its own record lists doubts.", "rev-vdW-DF2": 0.0, "r²SCAN+rVV10": -0.01, "optB88-vdW": -0.02, "RPBE": 0.0}, {"member": "Mo(321)", "note": "Its own record lists doubts.", "rev-vdW-DF2": 0.0, "r²SCAN+rVV10": -0.01, "optB88-vdW": -0.02, "RPBE": 0.06}, {"member": "Mo₃Si(110)", "note": "Its own record lists doubts.", "rev-vdW-DF2": -0.02, "r²SCAN+rVV10": -0.02, "optB88-vdW": -0.03, "RPBE": 0.04}, {"member": "Mo₅Si₃(110)", "note": "Its own record lists doubts.", "rev-vdW-DF2": 0.0, "r²SCAN+rVV10": 0.0, "optB88-vdW": -0.01, "RPBE": 0.02}, {"member": "NbSi₂(10-12)", "note": "Its own record lists doubts.", "rev-vdW-DF2": 0.04, "r²SCAN+rVV10": 0.03, "optB88-vdW": 0.03, "RPBE": 0.02}, {"member": "TaSi₂(10-12)", "note": "Its own record lists doubts.", "rev-vdW-DF2": 0.08, "r²SCAN+rVV10": 0.11, "optB88-vdW": 0.05, "RPBE": 0.02}, {"member": "W(110)", "note": "Its own record lists doubts.", "rev-vdW-DF2": -0.05, "r²SCAN+rVV10": -0.06, "optB88-vdW": -0.06, "RPBE": 0.01}, {"member": "hexagonal MoSi₂(10-11)", "note": "Its own record lists doubts.", "rev-vdW-DF2": 0.01, "r²SCAN+rVV10": -0.01, "optB88-vdW": 0.0, "RPBE": -0.03}, {"member": "tetragonal MoSi₂(110)", "rev-vdW-DF2": 0.06, "r²SCAN+rVV10": 0.08, "optB88-vdW": 0.05, "RPBE": 0.07}, {"member": "tetragonal MoSi₂(112)", "note": "Its own record lists doubts.", "rev-vdW-DF2": 0.04, "r²SCAN+rVV10": 0.05, "optB88-vdW": 0.03, "RPBE": 0.1}, {"member": "tetragonal WSi₂(112)", "note": "Its own record lists doubts.", "rev-vdW-DF2": 0.05, "r²SCAN+rVV10": 0.08, "optB88-vdW": 0.03, "RPBE": 0.09}, {"member": "β-Mo₂N(001)", "note": "Its own record lists doubts.", "rev-vdW-DF2": 0.03, "r²SCAN+rVV10": 0.01, "optB88-vdW": 0.02, "RPBE": 0.07}, {"member": "ε-TaN(10-11)", "rev-vdW-DF2": -0.02, "r²SCAN+rVV10": 0.0, "optB88-vdW": -0.03, "RPBE": -0.01}], "agreement": {"margin": 0.03, "all methods but RPBE": {"on_each_member's_sign": {"agree": 4, "disagree": 0, "too_close_to_tell": 11}, "on_each_pair's_order": {"agree": 50, "disagree": 0, "too_close_to_tell": 55}}, "all methods": {"on_each_member's_sign": {"agree": 1, "disagree": 0, "too_close_to_tell": 14}, "on_each_pair's_order": {"agree": 29, "disagree": 7, "too_close_to_tell": 69}}, "r²SCAN+rVV10 against rev-vdW-DF2": {"on_each_member's_sign": {"agree": 7, "disagree": 0, "too_close_to_tell": 8}, "on_each_pair's_order": {"agree": 57, "disagree": 0, "too_close_to_tell": 48}, "mean_difference": 0.00133, "mean_absolute_difference_as_percent_of_the_mean_size": 41.7, "mean_absolute_difference_in_changes_between_members_as_percent_of_their_mean_size": 43.3}, "optB88-vdW against rev-vdW-DF2": {"on_each_member's_sign": {"agree": 4, "disagree": 0, "too_close_to_tell": 11}, "on_each_pair's_order": {"agree": 54, "disagree": 0, "too_close_to_tell": 51}, "mean_difference": -0.0133, "mean_absolute_difference_as_percent_of_the_mean_size": 41.7, "mean_absolute_difference_in_changes_between_members_as_percent_of_their_mean_size": 12.4}, "RPBE against rev-vdW-DF2": {"on_each_member's_sign": {"agree": 4, "disagree": 0, "too_close_to_tell": 11}, "on_each_pair's_order": {"agree": 32, "disagree": 7, "too_close_to_tell": 66}, "mean_difference": 0.0227, "mean_absolute_difference_as_percent_of_the_mean_size": 120.8, "mean_absolute_difference_in_changes_between_members_as_percent_of_their_mean_size": 98.7}}}]}